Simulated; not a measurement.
{"formula": "Fr3Ni2O4", "space_group": "P2_1/m", "property": "electric field gradients and quadrupole couplings", "method": {"name": "r²SCAN+U (U = 2.4 eV on Ni)", "program": "our DFT code", "known_error": "In our tests on 74 crystals, none a known magnet or with a U, 83 quadrupole couplings lay typically 10% from the measured ones, but small ones can be far off, and in four salts with nearly degenerate d orbitals Fe's Mössbauer splittings were mostly 1.6 to 3 times too large."}, "notes": ["The gradients are for atoms at rest. Vzz is the tensor's principal value of largest size. A coupling is the size of eQVzz/h, for the isotope's tabulated quadrupole moment Q (Stone, IAEA, INDC(NDS)-0833, 2021). A site's number counts its element's sites in the structure's order.", "We haven't compared a gradient at Fr1 and Fr2 with measurement, so the known error doesn't cover it.", "The gradients are those of the magnetic state, whose order, uneven filling of the orbitals or slight distortion can give a site a gradient or an asymmetry that the structure's symmetry forbids. Where it makes a site's atoms differ, the largest is given. An NQR line leaves out the hyperfine field of that order, which would split it.", "The values leave out spin–orbit coupling.", "The remaining notes are on the crystal's structure and ground state.", "Nearly all the compounds of Fr from which the hull is built are copies of like elements' compounds, so a missing competing phase is likelier than usual.", "In our tests on oxides, the gap in r²SCAN with a U missed measured ones by 0.5 eV on average, and was about as often too wide as too narrow.", "r²SCAN+U can choose the wrong magnetic order, or give one to a crystal that really has none.", "With a U, an order of the d orbitals can distort a crystal far more than it really does."], "caution": "Some of these results are doubtful; see the notes after them.", "values": {"sites": {"Fr1": {"Vzz_1e21_V_per_m2": 15.8, "asymmetry": 0.41}, "Fr2": {"Vzz_1e21_V_per_m2": 31.0, "asymmetry": 0.77}, "Ni1": {"Vzz_1e21_V_per_m2": -10.9, "asymmetry": 0.76, "isotope": "61Ni", "quadrupole_coupling_size_MHz": 42.7, "highest_NQR_line_MHz": 23.3}, "Ni2": {"Vzz_1e21_V_per_m2": -17.9, "asymmetry": 0.13, "isotope": "61Ni", "quadrupole_coupling_size_MHz": 70.2, "highest_NQR_line_MHz": 35.2}, "O1": {"Vzz_1e21_V_per_m2": -7.57, "asymmetry": 0.63, "Vzz_axis": "at 82° to its shortest bond (to Ni)", "isotope": "17O", "quadrupole_coupling_size_MHz": 4.68, "highest_NQR_line_MHz": 1.32}, "O2": {"Vzz_1e21_V_per_m2": -3.87, "asymmetry": 0.83, "Vzz_axis": "at 76° to its shortest bond (to Ni)", "isotope": "17O", "quadrupole_coupling_size_MHz": 2.4, "highest_NQR_line_MHz": 0.653}}}, "structure": {"cell": {"a": 6.138, "b": 11.054, "c": 6.181, "beta": 116.07}, "sites": [["Fr", "2e", 0.3048, 0.25, 0.6971], ["Fr", "4f", 0.3393, 0.5797, 0.659], ["Ni", "2a", 0, 0, 0], ["Ni", "2e", 0.9649, 0.25, 0.05], ["O", "4f", 0.1467, 0.1189, 0.2394], ["O", "4f", 0.2162, 0.6195, 0.144]], "relaxed_in": "r²SCAN+U (U = 2.4 eV on Ni)", "starting_structure": "a guess, made by putting other elements into another crystal's structure, with its cell estimated from like compounds, by learned potentials and a fit to DFT's volumes"}, "ground_state": {"method": "r²SCAN+U", "program": "our DFT code", "energy_above_hull_meV_per_atom": 13, "magnetic_order": "ferromagnetic", "kind_of_order_is_decided_in_this_method": false}, "notes_on_the_results": {"notes": ["By Löwdin's projections, O1's p orbital along the axis of Vzz holds 1.88 electrons, and the two across it 1.65 each on average; O2's p orbital along the axis of Vzz holds 1.77 electrons, and the two across it 1.68 each on average. These counts move charge from anions to cations, so they compare only between sites with like neighbours, and to about 0.03 electron. In our tests such counts followed large changes of a gradient, but not always those of about 10%.", "The gradient at Ni1 and Ni2 is less sure than the known error says. In our repeats of gradients over 0.3 × 10²¹ V/m² that passed our other checks, our DFT code's and VASP's sizes differed by over a quarter at 17 of 48 sites of Ni and 12 of 44 of Ir, against 4% of all others.", "Where the asymmetry is near 1, Vzz's sign and axis say little.", "The remaining notes are on the crystal's structure and ground state.", "The crystal's relaxation began in space group Cmcm with 18 atoms in the primitive cell, and didn't keep that symmetry.", "The magnetic order is undecided, since the lowest states are too close to rank with confidence.", "The gap depends on the order: in r²SCAN+U and on the same k-points, another state, with opposed spins and no net moment, has a gap that is 0.06 eV wider.", "The electrons with a U may settle in several states, and this is the lowest that a search found in this cell."]}, "run_times": {"this_property": ["Our DFT code, r²SCAN+U single point with electric field gradients (18 atoms, 108 k-points, spin-polarised): 3.0 min on 16 vCPUs (Intel Xeon).", "Our DFT code, r²SCAN+U single point (18 atoms, 108 k-points, spin-polarised): 2.2 min on 16 vCPUs (Intel Xeon).", "Together these used 84 vCPU-minutes."]}}